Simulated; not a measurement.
{"formula": "Na6HgBr6Cl2", "space_group": "Fm-3m", "property": "band gap", "method": {"name": "HSE06, without phonons or spin–orbit coupling, but for the values that name the coupling", "program": "dft", "known_error": "In our tests on 150 semiconductors to which it gave 1 to 4 eV, HSE06 missed the measured gap by 0.3 eV on average, and was up to about 1 eV too narrow in ionic ones."}, "notes": ["The change that spin–orbit coupling makes to the gap is from HSE06 made self-consistent with it."], "structure": {"cell": {"a": 11.578}, "sites": [["Na", "24d", 0, 0.25, 0.25], ["Hg", "4a", 0, 0, 0], ["Br", "24e", 0.2447, 0, 0], ["Cl", "8c", 0.25, 0.25, 0.25]], "relaxed_in": "r²SCAN+rVV10", "starting_structure": "a calculated one, made by putting other elements into a structure from the Materials Project or the Crystallography Open Database and relaxing it with the learned potential PET-OMat"}, "values": {"band_gap_eV": 3.09, "gap_type": "direct", "valence_top_at": "Γ", "conduction_bottom_at": "Γ", "least_direct_gap_eV": 3.09, "band_gap_with_spin_orbit_eV": 3.05, "least_direct_gap_with_spin_orbit_eV": 3.05}, "ground_state": {"method": "r²SCAN+rVV10", "program": "dft", "energy_above_hull_meV_per_atom": 15, "band_gap_eV": 2.38, "band_gap_with_spin_orbit_eV": 2.34, "magnetic_order": "none"}, "run_times": {"this_property": ["HSE06 single point with band energies (15 atoms, 3×3×3 k-mesh, bands at 3 k-points): 26 s on 16 vCPUs (Intel Xeon).", "HSE06 single point (15 atoms, 2×2×2 k-mesh): 6 s on 16 vCPUs (Intel Xeon).", "HSE06+SOC single point (15 atoms, 2×2×2 k-mesh): 40 s on 16 vCPUs (Intel Xeon).", "Together these used 19 vCPU-minutes."]}}